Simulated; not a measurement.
{"formula": "MnInF3", "space_group": "Ama2", "property": "relaxed structure and formation energy", "method": {"name": "r²SCAN+U (U = 1.7 eV on Mn)", "program": "dft", "known_error": "On oxides and halides with a U in our tests, it missed measured formation enthalpies by 0.03 eV per atom and volumes by 1% on average. Its competing phases and elements may have used any of our builds. Put on one zero, their energies agreed within 0.13 meV per atom in nine of ten, but about one magnetic run in fifty ended in another state."}, "notes": ["A learned potential took the relaxation's first steps, and DFT finished it. No distortion of lower symmetry was looked for, except any that an order of spins or orbitals brings, so the crystal may be unstable against one.", "The hull is built from a list of measured and predicted phases of these elements, in the same method. Most of those were relaxed by a learned potential and then loosely by DFT, which in a few left the potential's cell as it was.", "The energies of the metals with a U, and of O₂, F₂ and Cl₂, each have a shift that is fitted to measured formation enthalpies.", "In our tests on fluorides of Cr and Co, the method favoured the metal's higher valence by about 0.2 eV per metal atom, which bears on the energy above the hull.", "A label such as F1 counts that element's sites, in the structure's order.", "The formation energy is relative to Mn's fitted energy, tetragonal In and F₂'s fitted energy.", "Its gap is called direct or indirect in the zone of the magnetic cell, which is twice as large as the crystal's primitive cell and folds its bands.", "In our tests on five chlorides and bromides, the gap in r²SCAN with a U was up to 1.5 eV too narrow. We have tested no fluoride, whose gap may be several eV too narrow.", "r²SCAN+U can choose the wrong magnetic order, or give one to a crystal that really has none."], "caution": "Some of these results are doubtful; see the notes after them.", "structure": {"cell": {"a": 4.039, "b": 13.65, "c": 6.732}, "sites": [["Mn", "4b", 0.25, 0.0995, 0], ["In", "4b", 0.25, 0.3737, 0.0018], ["F", "4b", 0.25, 0.1149, 0.2984], ["F", "4b", 0.25, 0.2266, 0.8555], ["F", "4b", 0.25, 0.4398, 0.4938]], "relaxed_in": "r²SCAN+U (U = 1.7 eV on Mn)", "before_relaxation": {"source": "a calculated one from the Alexandria database", "space_group": "Ama2", "cell": {"a": 4.151, "b": 13.825, "c": 6.792}, "sites": [["Mn", "4b", 0.25, 0.0973, 0], ["In", "4b", 0.25, 0.37, 0.0017], ["F", "4b", 0.25, 0.1115, 0.298], ["F", "4b", 0.25, 0.2212, 0.8444], ["F", "4b", 0.25, 0.4396, 0.4778]]}}, "values": {"formation_energy_eV_per_atom": -2.4, "energy_above_hull_meV_per_atom": 126, "band_gap_eV": 2.5, "gap_is_direct": false, "least_direct_gap_eV": 2.78, "density_g_per_cm3": 4.06, "volume_Å3_per_atom": 18.56, "magnetic_order": "antiferromagnetic", "kind_of_order_is_decided_in_this_method": true, "net_moment_μB_per_formula_unit": 0.0, "dimensions_of_bonding": 3, "is_polar": true, "nearest_neighbours_Å": {"Mn–F": 1.99, "In–F": 2.24}, "neighbours": {"Mn": "5 F at 1.99 to 2.18 Å", "In": "3 F (1 at 2.24 and 2 at 2.45 Å) [InF₃, with angles of 79 and 111°]", "F1": "1 Mn at 2.02 Å and 2 In at 2.45 Å", "F2": "1 Mn at 1.99 Å and 1 In at 2.24 Å (Mn–F–In 125°)", "F3": "3 Mn (2 at 2.09 and 1 at 2.18 Å)"}, "shortest_distances_of_other_pairs_Å": {"Mn–Mn": 3.39, "Mn–In": 3.74, "In–In": 4.0}, "lowest_mixture_of_other_formulas": [{"formula": "MnF2", "space_group": "P4_2/mnm", "share_of_atoms": 0.6, "formation_energy_eV_per_atom": -2.953, "structure_is_from": "the Materials Project"}, {"formula": "InF2", "space_group": "C2/c", "share_of_atoms": 0.3, "formation_energy_eV_per_atom": -2.512, "structure_is_from": "Alexandria"}, {"formula": "In", "share_of_atoms": 0.1}], "energy_above_that_mixture_meV_per_atom": 126}, "notes_on_the_results": {"notes": ["In a separate calculation of its elastic constants at 0 K, a strain lowered the structure's energy, so it came out mechanically unstable. These values are for it undistorted.", "Through its 5 F, Mn shares edges with 2 Mn, and corners with 2 Mn (Mn–F–Mn 150°) and 3 In. Through its 3 F, In shares corners with 3 Mn and 2 In (In–F–In 111°).", "Another structure of this formula, one from the Materials Project in space group R3m, lies 72 meV per atom below the crystal. That structure has a formation energy of −2.472 eV per atom and 15.4 Å³ per atom, and is listed with 5 atoms in its primitive cell. On its own mesh of k-points, that structure's gap is 3.2 eV in r²SCAN+U (a full calculation may find another magnetic order, and a gap that differs by about 1 eV).", "Occupations of the d shells' natural orbitals, out of 1 for each spin, with U = 1.7 eV on Mn: Mn, majority 1.00 × 3, 0.99 × 2 and minority 0.07, 0.06, 0.03 × 2, 0.02."]}, "run_times": {"relaxation_and_ground_state": ["The learned potential PET-OMat, first guess at the structure, which DFT may not use (10 atoms): 9 s on 4 vCPUs (AMD EPYC).", "r²SCAN+U single point, 7 runs (spin-polarised): from 17 s (10 atoms, 48 k-points, light settings) to 25 s (20 atoms, 24 k-points, light settings) on 4 vCPUs (Intel Xeon), summing to 2.5 min.", "r²SCAN+U single point, 4 runs (20 atoms, spin-polarised, light settings): from 8 s (24 k-points) to 10 s (40 k-points) on 16 vCPUs (AMD EPYC), summing to 34 s.", "r²SCAN+U relaxation (10 atoms, 48 k-points, spin-polarised, 10 steps): 60 s on 4 vCPUs (Intel Xeon).", "r²SCAN+U relaxation, 3 runs (spin-polarised): from 11 s (10 atoms, 192 k-points, 2 steps) to 28 s (20 atoms, 120 k-points, 4 steps) on 16 vCPUs, summing to 51 s.", "r²SCAN+U single point with band energies, 3 runs (20 atoms, 120 k-points, spin-polarised): from 22 s (bands at 11 k-points) to 49 s (bands at 67 k-points) on 16 vCPUs (AMD EPYC), summing to 1.7 min.", "Together these used 65 vCPU-minutes."]}}